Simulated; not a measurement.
{"formula": "Rh2NiSn", "space_group": "I4/mmm", "property": "magnetic moments under pressure", "method": {"name": "r²SCAN, from cells of slightly less and more volume with the shape and atoms relaxed, at 0 K", "program": "dft", "known_error": "In our tests of r²SCAN on three strongly magnetic metals, the net moment's fall with pressure was within 12% of the measured one in two of them, but three times too small in YFe₂, and in 29 crystals whose d ln m/d ln V was 1 or more, another meta-GGA found no magnetic order in half, and typically differed by a factor of two in the rest."}, "notes": ["The values leave out spin–orbit coupling.", "The remaining notes are on the crystal's structure and ground state.", "r²SCAN can give a metal moments that are too large, or that the real one lacks, and can choose the wrong order."], "caution": "Some of these results are doubtful; see the notes after them.", "values": {"log_moment_slope_with_log_volume": 0.96, "hydrostatic_bulk_modulus_GPa": 204}, "structure": {"cell": {"a": 4.082, "c": 6.947}, "sites": [["Rh", "4d", 0, 0.5, 0.25], ["Ni", "2a", 0, 0, 0], ["Sn", "2b", 0, 0, 0.5]], "relaxed_in": "r²SCAN", "starting_structure": "a guess, made by putting other elements into another crystal's structure, and relaxing or resizing it with learned potentials"}, "ground_state": {"method": "r²SCAN", "program": "dft", "energy_above_hull_meV_per_atom": 0, "magnetic_order": "ferromagnetic"}, "notes_on_the_results": {"notes": ["With 2% less and more volume (steps of 0.02 in ln V), and the shape and atoms relaxed, in the same magnetic order, the pressure changes by +4.28 and −3.88 GPa, which is a bulk modulus of 204 GPa. Each 1% of volume changes a by 0.36% and c by 0.28%.", "The integral of the spin density's size, which is 0.44 μB per atom, changes by −1.95% when squeezed and by +1.90% when stretched, so d ln m/d ln V is 0.96. The net moment changes by −0.025 and +0.024 μB per formula unit.", "Its elastic constants didn't settle whether the structure is mechanically stable, and these results are for it with its symmetry kept."]}, "run_times": {"this_property": ["r²SCAN relaxation in a fixed cell, 7 runs (4 atoms, 3,888 k-points, spin-polarised, 1 step): 9 to 21 s each on 16 vCPUs, summing to 1.8 min."]}}